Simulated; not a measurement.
{"material": "amorphous Sn₀.₇La₀.₃O₁.₈₅ on 4H-SiC", "family": "amorphous insulators on GaN and silicon carbide", "design": {"channel": "4H-SiC", "host": "Sn", "guest": "La", "share": 0.3, "nitrogen": 0}, "what": "one cell of amorphous Sn₀.₇La₀.₃O₁.₈₅", "formula": "La12Sn28O74", "method": "Quenched from the melt with the learned potential PET-MAD, which also gave the vibrations, and relaxed with its cell in r²SCAN (our DFT code). The gap with vibrations is from one snapshot, so its difference from the gap at rest is noisy. A gap is at Γ. It passes over one filled level for every 20 anions, and up to as many empty ones that are spread over fewer than ten atoms. The optical permittivity is from r²SCAN in VASP.", "check_against_measurements": {"summary": "Barriers for holes were compared with 18 photoemission values from three groups, mostly of simple oxides on GaN. A change of insulator within one group's values was 0.63 eV off, against 1.03 eV for predicting no change, but among the metal oxides alone it was hardly better than predicting no change. Barriers for electrons failed the same check (1.6 eV off, no better than no change), and oxynitrides, the interface's own dipole and the other properties are unchecked.", "properties": {"barrier for holes": {"bar": "missed, with an error in a change of 0.63 eV, where 0.5 was allowed and predicting no change gives 1.03", "least_change_taken_as_resolved": "0.65 eV"}}, "failed": {"barrier for electrons": "an error in a change of 1.63 eV, against a bar of 0.50 and 1.60 for predicting no change"}}, "known_limit": "Against 12 measured cases on GaN and SiC, ten of this method's conduction edges were within about 0.8 eV, as often high as low. MgO's was about 3 eV too low, and that of an oxide of Al and Ti 1.5 eV too high. So a change in the barrier for electrons between insulators was no better than predicting none.", "caveats": ["By our own rule, a cell is partly crystallised if its cations' strongest Bragg peak is over half a perfect crystal's. Glassy ones have 0.15 to 0.4 of it, and some lie between.", "The hybrid's gaps of these glasses can miss those of real films by about 2 eV either way. Silica's is 9.9 eV against a measured 8.9 (Afanas'ev and Stesmans, 2000), and MgO's barriers on GaN are 2.3 eV for holes and 0.1 for electrons, against a measured 1.2 and 2.8 (Supardan and colleagues, 2019)."], "quench_ps": 13.8, "partly_crystallised": false, "density_g_cm3": 6.247, "optical_permittivity_zz": 4.04, "gap_ev": {"r2scan": 2.397, "hse06": 3.41, "dielectric_dependent_pbe0": 4.123, "dielectric_dependent_pbe0_with_vibrations": 3.81}, "cations": {"La": {"anions_around": 7.333, "median_bond_angstrom": 2.531}, "Sn": {"anions_around": 5.571, "median_bond_angstrom": 2.052}}, "largest_force_left_ev_angstrom": 0.023, "structure_from_learned_potential": {"lattice_angstrom": [[11.819, 0.0, 0.0], [0.0, 11.819, 0.0], [0.0, 0.0, 11.819]], "sites_fractional": [["La", 0.3941, 0.3433, 0.6124], ["O", 0.1177, 0.1955, 0.4016], ["O", 0.4699, 0.7201, 0.431], ["O", 0.6237, 0.6138, 0.2826], ["O", 0.3547, 0.4668, 0.7751], ["O", 0.9642, 0.6047, 0.8993], ["La", 0.8011, 0.4693, 0.9348], ["La", 0.6958, 0.8009, 0.1572], ["O", 0.8066, 0.1052, 0.7662], ["Sn", 0.5259, 0.219, 0.1131], ["O", 0.2873, 0.7014, 0.1389], ["O", 0.2635, 0.7539, 0.5559], ["Sn", 0.1879, 0.0882, 0.6554], ["Sn", 0.1692, 0.6338, 0.469], ["O", 0.8619, 0.3957, 0.3245], ["O", 0.5566, 0.8153, 0.9957], ["O", 0.5816, 0.3934, 0.8072], ["Sn", 0.7656, 0.116, 0.9497], ["O", 0.1608, 0.1828, 0.9656], ["O", 0.2608, 0.4205, 0.9945], ["Sn", 0.14, 0.0302, 0.4075], ["La", 0.1158, 0.9858, 0.9197], ["O", 0.6754, 0.308, 0.6164], ["O", 0.153, 0.2952, 0.1754], ["La", 0.3563, 0.685, 0.7241], ["Sn", 0.3749, 0.8649, 0.49], ["O", 0.8294, 0.9156, 0.5904], ["O", 0.4582, 0.9758, 0.394], ["O", 0.0738, 0.745, 0.387], ["O", 0.2695, 0.0095, 0.5205], ["O", 0.9028, 0.1992, 0.5713], ["O", 0.3586, 0.8363, 0.8627], ["O", 0.3674, 0.2702, 0.1809], ["O", 0.7825, 0.9564, 0.283], ["Sn", 0.3941, 0.9643, 0.2327], ["Sn", 0.5875, 0.4853, 0.1568], ["O", 0.7466, 0.4233, 0.116], ["O", 0.0595, 0.0106, 0.5605], ["O", 0.9903, 0.3507, 0.9792], ["Sn", 0.766, 0.2917, 0.2229], ["Sn", 0.6308, 0.4849, 0.6757], ["O", 0.3085, 0.3378, 0.4255], ["Sn", 0.6421, 0.7244, 0.883], ["O", 0.6954, 0.689, 0.588], ["O", 0.6136, 0.5712, 0.9958], ["O", 0.9636, 0.693, 0.6378], ["Sn", 0.4749, 0.4893, 0.9025], ["La", 0.1555, 0.4853, 0.836], ["O", 0.9958, 0.9073, 0.7723], ["O", 0.0529, 0.7993, 0.9714], ["La", 0.1328, 0.8164, 0.2042], ["Sn", 0.6086, 0.623, 0.453], ["Sn", 0.9398, 0.6962, 0.0494], ["Sn", 0.6457, 0.1715, 0.7132], ["O", 0.7114, 0.4883, 0.5086], ["Sn", 0.0162, 0.7413, 0.795], ["O", 0.7878, 0.9786, 0.0479], ["O", 0.4327, 0.5434, 0.1912], ["Sn", 0.2557, 0.2383, 0.307], ["Sn", 0.6564, 0.8674, 0.6107], ["La", 0.6384, 0.0456, 0.3911], ["O", 0.6711, 0.8514, 0.4411], ["Sn", 0.9036, 0.0008, 0.175], ["O", 0.4731, 0.8605, 0.6307], ["O", 0.2966, 0.8434, 0.3278], ["O", 0.0186, 0.9599, 0.3215], ["O", 0.2271, 0.2465, 0.6384], ["O", 0.7918, 0.2843, 0.8724], ["O", 0.9162, 0.4362, 0.5524], ["O", 0.7813, 0.5325, 0.7367], ["O", 0.8363, 0.6199, 0.1661], ["O", 0.9243, 0.8248, 0.1686], ["O", 0.3801, 0.625, 0.938], ["O", 0.8572, 0.6393, 0.4158], ["O", 0.1926, 0.5189, 0.5899], ["O", 0.6174, 0.1073, 0.8716], ["Sn", 0.4037, 0.6894, 0.2769], ["O", 0.5554, 0.6194, 0.7815], ["O", 0.1682, 0.6746, 0.7865], ["Sn", 0.3874, 0.7774, 0.018], ["Sn", 0.9552, 0.254, 0.8281], ["O", 0.2802, 0.5988, 0.3474], ["O", 0.9401, 0.1293, 0.9509], ["O", 0.5051, 0.5267, 0.5675], ["O", 0.2614, 0.0245, 0.7853], ["O", 0.4197, 0.1606, 0.9865], ["O", 0.9008, 0.1842, 0.1881], ["O", 0.4893, 0.8153, 0.1985], ["O", 0.7828, 0.7333, 0.9761], ["O", 0.0431, 0.1232, 0.7522], ["O", 0.6939, 0.195, 0.0885], ["O", 0.0561, 0.6157, 0.1591], ["La", 0.8915, 0.8346, 0.425], ["Sn", 0.8042, 0.3207, 0.4975], ["O", 0.0784, 0.5033, 0.3683], ["O", 0.5221, 0.073, 0.2038], ["O", 0.5029, 0.3801, 0.0347], ["O", 0.6371, 0.0427, 0.5987], ["Sn", 0.0321, 0.2154, 0.0805], ["O", 0.3104, 0.9223, 0.0868], ["Sn", 0.9336, 0.5507, 0.291], ["La", 0.0914, 0.3537, 0.5325], ["Sn", 0.9188, 0.0382, 0.6589], ["La", 0.4544, 0.0018, 0.8151], ["O", 0.2586, 0.0682, 0.2808], ["O", 0.6548, 0.8565, 0.7788], ["O", 0.0575, 0.0373, 0.1127], ["O", 0.74, 0.2192, 0.3782], ["La", 0.2258, 0.5027, 0.1826], ["O", 0.5911, 0.3281, 0.2386], ["O", 0.4755, 0.1818, 0.6973], ["Sn", 0.2929, 0.2621, 0.0254], ["Sn", 0.847, 0.5866, 0.584], ["O", 0.0322, 0.3711, 0.7421]]}, "structure_after_r2scan": {"lattice_angstrom": [[12.143, 0.197, -0.121], [0.197, 11.663, -0.031], [-0.121, -0.031, 11.594]], "sites_fractional": [["La", 0.3906, 0.3503, 0.6058], ["O", 0.1213, 0.1905, 0.4154], ["O", 0.4721, 0.7222, 0.4279], ["O", 0.6352, 0.6107, 0.2783], ["O", 0.3607, 0.4728, 0.7737], ["O", 0.9711, 0.6071, 0.8979], ["La", 0.8077, 0.477, 0.951], ["La", 0.6903, 0.7963, 0.1578], ["O", 0.7998, 0.0989, 0.7618], ["Sn", 0.5243, 0.2144, 0.107], ["O", 0.2861, 0.6997, 0.1348], ["O", 0.2719, 0.7585, 0.557], ["Sn", 0.1852, 0.0962, 0.6568], ["Sn", 0.1687, 0.6426, 0.4777], ["O", 0.8643, 0.3848, 0.3268], ["O", 0.5616, 0.8155, 0.9938], ["O", 0.5795, 0.3868, 0.8008], ["Sn", 0.7705, 0.1186, 0.941], ["O", 0.1584, 0.1813, 0.9772], ["O", 0.2514, 0.4187, 0.9961], ["Sn", 0.133, 0.0217, 0.411], ["La", 0.1218, 0.985, 0.9207], ["O", 0.6852, 0.309, 0.6155], ["O", 0.1373, 0.2993, 0.1921], ["La", 0.3608, 0.6914, 0.7272], ["Sn", 0.3774, 0.8714, 0.491], ["O", 0.8289, 0.9214, 0.5862], ["O", 0.4525, 0.9836, 0.3907], ["O", 0.0799, 0.7641, 0.3989], ["O", 0.2667, 0.0112, 0.5223], ["O", 0.9098, 0.1977, 0.5701], ["O", 0.3702, 0.8404, 0.8617], ["O", 0.3574, 0.2537, 0.1785], ["O", 0.7755, 0.9567, 0.2715], ["Sn", 0.3863, 0.9661, 0.2286], ["Sn", 0.5809, 0.4806, 0.1607], ["O", 0.7333, 0.4137, 0.1201], ["O", 0.0626, 0.0058, 0.5673], ["O", 0.9847, 0.3531, 0.9957], ["Sn", 0.7613, 0.2815, 0.2235], ["Sn", 0.6364, 0.4795, 0.6747], ["O", 0.2989, 0.3429, 0.418], ["Sn", 0.6464, 0.7268, 0.877], ["O", 0.6977, 0.6942, 0.5823], ["O", 0.6099, 0.5672, 0.0026], ["O", 0.9609, 0.6918, 0.6399], ["Sn", 0.4835, 0.4904, 0.8997], ["La", 0.1651, 0.4942, 0.8273], ["O", 0.9927, 0.9121, 0.7753], ["O", 0.051, 0.8031, 0.9782], ["La", 0.1331, 0.8166, 0.2015], ["Sn", 0.6086, 0.6224, 0.4496], ["Sn", 0.9459, 0.6942, 0.0516], ["Sn", 0.643, 0.1739, 0.708], ["O", 0.7167, 0.4895, 0.5051], ["Sn", 0.0159, 0.745, 0.7968], ["O", 0.7971, 0.9744, 0.0318], ["O", 0.4326, 0.5352, 0.2116], ["Sn", 0.247, 0.2308, 0.3088], ["Sn", 0.6607, 0.8731, 0.6047], ["La", 0.6322, 0.0478, 0.3788], ["O", 0.6685, 0.8543, 0.4307], ["Sn", 0.9, 0.9954, 0.1688], ["O", 0.4794, 0.8658, 0.6297], ["O", 0.2987, 0.8439, 0.3271], ["O", 0.0076, 0.9664, 0.3221], ["O", 0.2291, 0.2551, 0.6469], ["O", 0.7993, 0.2898, 0.8719], ["O", 0.9152, 0.4355, 0.5585], ["O", 0.7779, 0.5372, 0.7415], ["O", 0.8546, 0.5884, 0.1484], ["O", 0.9168, 0.8149, 0.176], ["O", 0.3859, 0.6255, 0.9399], ["O", 0.8641, 0.6387, 0.4127], ["O", 0.1936, 0.5221, 0.5969], ["O", 0.6183, 0.1163, 0.8693], ["Sn", 0.3923, 0.6894, 0.279], ["O", 0.5587, 0.6191, 0.7802], ["O", 0.1699, 0.6897, 0.787], ["Sn", 0.3936, 0.7785, 0.021], ["Sn", 0.962, 0.2635, 0.8382], ["O", 0.2722, 0.6047, 0.3526], ["O", 0.9436, 0.1313, 0.9521], ["O", 0.513, 0.5239, 0.5616], ["O", 0.2641, 0.0326, 0.788], ["O", 0.4204, 0.1618, 0.973], ["O", 0.8971, 0.1777, 0.1877], ["O", 0.4787, 0.8083, 0.1898], ["O", 0.7816, 0.7181, 0.9779], ["O", 0.0442, 0.1289, 0.7549], ["O", 0.6902, 0.1838, 0.0885], ["O", 0.0653, 0.6211, 0.1645], ["La", 0.8912, 0.8363, 0.4213], ["Sn", 0.8098, 0.319, 0.497], ["O", 0.0777, 0.5061, 0.3764], ["O", 0.5161, 0.0623, 0.1897], ["O", 0.4936, 0.3781, 0.0355], ["O", 0.6342, 0.0468, 0.5887], ["Sn", 0.0307, 0.2114, 0.091], ["O", 0.3043, 0.9245, 0.0802], ["Sn", 0.9351, 0.538, 0.2929], ["La", 0.0894, 0.3579, 0.5349], ["Sn", 0.9213, 0.0406, 0.6607], ["La", 0.4566, 0.0089, 0.8111], ["O", 0.2457, 0.0609, 0.2783], ["O", 0.6612, 0.8603, 0.7757], ["O", 0.0549, 0.0279, 0.1146], ["O", 0.7408, 0.2141, 0.3814], ["La", 0.2234, 0.4972, 0.1903], ["O", 0.5852, 0.3175, 0.2408], ["O", 0.4774, 0.1878, 0.6846], ["Sn", 0.2931, 0.2588, 0.0171], ["Sn", 0.8443, 0.5888, 0.5867], ["O", 0.0381, 0.3765, 0.7501]]}, "run_times": ["r²SCAN and HSE06 on the channel's crystal in our DFT code (8 atoms): 8 s on 16 vCPUs (Intel Xeon).", "melt, quench and vibrations of the glass with PET-MAD, 6 runs (114 atoms): 973 to 2,774 s each on 4 vCPUs (AMD EPYC, Intel Xeon).", "r²SCAN relaxation of the glass in our DFT code, 6 runs (114 atoms): 178 to 932 s each on 16 vCPUs (AMD EPYC, Intel Xeon).", "levels of the glass in our DFT code, once with HSE06 and twice with dielectric-dependent PBE0, 6 runs (114 atoms): 423 to 770 s each on 16 vCPUs (AMD EPYC, Intel Xeon).", "melt and quench of the insulator on the channel with PET-MAD, 10 runs (277 atoms): 722 to 1,480 s each on 16 vCPUs (AMD EPYC, Intel Xeon).", "r²SCAN relaxation of the stack in our DFT code, 10 runs (373 atoms): 192 to 1,223 s each on 16 vCPUs (AMD EPYC, Intel Xeon)."]}